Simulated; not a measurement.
{"material": "amorphous Ta₄₂Hf₃₇Si₂₁ oxide", "family": "amorphous high-κ oxides", "design": {"base": "Ta", "second": "Hf", "second_percent": 37, "third": "Si", "third_percent": 21, "fourth": null, "fourth_percent": 0, "nitrogen": 0}, "nominal_atomic_percent": {"Hf": 11.53, "O": 68.85, "Si": 6.54, "Ta": 13.08}, "method": "One cell of this glass, which learned potentials quenched from the melt and DFT then relaxed. One cell's values scatter about the glass's. Springs kept the hot anions from pairing. So fast a quench leaves more disorder than a real glass has, and the composition may really crystallise or unmix. VASP then calculated the cells in r²SCAN+rVV10 at one k-point, without spin. A cell counts as relaxed if no force is over 0.15 eV/Å. A learned potential proposes how the ions follow a strain or a field, and directions in which it slides are pinned. That can leave one cell's modulus a fifth too high. The moduli are Voigt's averages, an upper bound. Neighbours are counted within 1.32 times the cation's usual distance to its three nearest anions, and their means are over the cations. The mean bond length averages each kind of bond's median. The formation energy is from the elements' crystals and molecules, whose runs had their own cutoff and k-meshes, with no correction. The electrons' responses are plain r²SCAN's. The spectrum is of independent electrons on a finer mesh, with the empty bands raised by HSE06's shift. Tauc's line is fitted where α is 30,000 to 200,000 per cm, and no gap is given where it ends well below the cells' lowest transitions. The index is at 633 nm, from ε∞ in a finite field, with that spectrum's dispersion.", "check_against_measurements": {"summary": "Against measurements on dense films and bulk glasses of oxides and oxynitrides, this method's mean error, and its root-mean-square error in a change, were: density 1% low and 5% (45 cases); Young's modulus 18% low and 21% (29 cases); index 1% high and 3% (34 cases); dielectric constant κ 3% low and 37% (76 cases); Tauc gap 13% low and 23% (31 cases, and 1 with no value). Over amorphous materials of all sorts, they were 1% high and 2% for 50 bond lengths, and 1% high and 13% for 53 coordination numbers. No formation energy or thermal conductivity was compared.", "properties": {"density": {"bar": "met", "least_change_taken_as_resolved": "12%"}, "Young's modulus": {"bar": "missed, with an error in a change of 21% (23% among films), against a bar of 11% and 64% for predicting no change", "least_change_taken_as_resolved": "26%"}, "refractive index": {"bar": "missed, with an error in a change of 4.1% among films, against a bar of 3.5% and 19% for predicting no change", "least_change_taken_as_resolved": "7%"}, "dielectric constant κ": {"bar": "missed, with an error in a change of 37% (45% among films), against a bar of 15% and 90% for predicting no change", "least_change_taken_as_resolved": "57%"}, "Tauc gap": {"bar": "missed, with an error in a change of 23%, against a bar of 9% and 39% for predicting no change", "least_change_taken_as_resolved": "26%"}, "mean bond length": {"bar": "missed, with an error in a change of 2.7% among films, against a bar of 2% and 22% for predicting no change", "least_change_taken_as_resolved": "4%"}, "mean coordination number": {"bar": "missed, with an error in a change of 13% (15% among films), against a bar of 10% and 69% for predicting no change", "least_change_taken_as_resolved": "17%"}}}, "atoms_in_the_cell": {"Hf": 12, "O": 71, "Si": 6, "Ta": 14}, "density_g_per_cm3": 7.03, "youngs_modulus_gpa": 81.691, "mean_coordination": 5.375, "mean_bond_length_angstrom": 1.958, "formation_energy_ev_per_atom": -3.22, "static_dielectric_constant": 14.246, "refractive_index": 1.959, "tauc_gap_ev": 4.816, "bulk_modulus_gpa": 56.395, "shear_modulus_gpa": 32.454, "electronic_dielectric_constant": 3.712, "hse06_gap_between_levels_at_gamma_ev": 4.639, "failures": [], "structure_from_the_learned_potential": {"cubic_cell_side_angstrom": 11.302, "positions_angstrom": {"Hf": [[3.786, 3.842, 11.266], [6.036, 1.549, 1.304], [2.887, 3.262, 3.087], [9.048, 6.766, 0.387], [1.363, 10.094, 8.474], [9.196, 11.133, 7.02], [9.528, 6.499, 3.99], [5.316, 5.964, 1.797], [11.109, 9.709, 0.249], [6.354, 3.155, 8.586], [4.212, 7.987, 7.206], [9.75, 7.819, 8.64]], "O": [[10.047, 6.154, 2.112], [4.177, 0.757, 10.256], [4.619, 3.243, 9.486], [7.008, 6.578, 0.688], [8.63, 6.533, 7.431], [3.942, 7.482, 1.457], [7.256, 10.898, 6.478], [3.357, 9.686, 10.88], [1.043, 0.04, 1.476], [8.665, 10.831, 9.045], [0.208, 6.786, 8.099], [3.004, 0.045, 7.898], [5.51, 10.173, 8.732], [11.076, 4.002, 8.788], [5.317, 6.846, 3.528], [9.748, 9.165, 7.002], [9.917, 11.11, 5.166], [1.194, 8.649, 1.26], [6.97, 2.38, 4.937], [1.88, 6.961, 10.402], [2.428, 3.996, 4.882], [1.594, 1.955, 9.275], [9.578, 4.075, 3.425], [0.782, 2.722, 6.574], [4.767, 0.916, 5.642], [7.976, 2.616, 9.914], [6.226, 7.561, 5.772], [8.061, 7.58, 9.838], [5.715, 6.84, 8.19], [6.713, 4.723, 2.752], [9.624, 8.563, 0.759], [5.41, 10.66, 1.28], [2.353, 4.498, 9.995], [2.199, 1.434, 3.362], [10.782, 2.353, 1.163], [10.353, 8.362, 4.081], [4.572, 9.612, 6.224], [4.838, 5.725, 10.91], [3.284, 2.876, 7.184], [4.26, 2.277, 1.365], [3.014, 7.052, 5.98], [9.72, 11.227, 0.395], [7.139, 4.902, 9.718], [5.795, 9.387, 3.673], [6.383, 4.369, 7.069], [10.308, 6.488, 10.159], [6.853, 0.482, 10.966], [7.873, 7.633, 3.732], [1.081, 11.016, 10.331], [9.337, 1.877, 7.462], [11.106, 9.093, 9.569], [5.57, 1.433, 8.028], [1.785, 5.063, 7.201], [8.875, 4.478, 0.485], [2.076, 2.6, 0.44], [8.029, 5.323, 5.077], [1.032, 10.393, 3.964], [2.777, 8.621, 8.339], [10.477, 1.658, 9.973], [0.019, 0.155, 7.662], [3.359, 10.432, 2.861], [1.025, 4.148, 2.669], [0.945, 8.833, 6.457], [5.619, 0.673, 3.284], [3.716, 4.736, 1.811], [4.705, 3.036, 3.95], [6.297, 3.412, 0.36], [5.581, 8.485, 10.62], [7.675, 2.19, 2.307], [0.265, 4.849, 0.179], [11.231, 6.236, 5.214]], "Si": [[1.912, 11.244, 2.896], [5.484, 1.805, 4.542], [4.968, 10.486, 2.848], [2.107, 3.674, 6.39], [7.659, 3.921, 10.935], [6.334, 7.901, 4.129]], "Ta": [[0.745, 5.407, 9.723], [11.063, 9.644, 5.13], [7.768, 3.537, 3.594], [5.508, 11.049, 6.972], [1.185, 6.758, 6.451], [6.233, 6.833, 10.106], [7.125, 6.024, 6.584], [3.374, 1.697, 8.677], [5.093, 10.425, 10.567], [2.675, 8.09, 0.317], [11.068, 2.214, 8.085], [10.79, 4.157, 1.744], [8.728, 0.732, 10.377], [0.754, 1.44, 0.004]]}}, "structure_relaxed_by_dft": {"cubic_cell_side_angstrom": 11.22, "positions_angstrom": {"Hf": [[3.779, 3.819, 11.182], [5.967, 1.525, 1.298], [2.891, 3.293, 3.104], [9.0, 6.711, 0.384], [1.366, 10.035, 8.394], [8.986, 11.052, 6.947], [9.49, 6.426, 3.946], [5.291, 5.929, 1.823], [11.077, 9.619, 0.273], [6.382, 3.087, 8.502], [4.216, 7.904, 7.125], [9.685, 7.79, 8.591]], "O": [[10.053, 6.12, 2.071], [4.136, 0.79, 10.216], [4.654, 3.209, 9.418], [6.957, 6.524, 0.685], [8.617, 6.473, 7.391], [4.0, 7.511, 1.503], [7.067, 10.785, 6.418], [3.292, 9.625, 10.719], [1.044, 0.026, 1.484], [8.63, 10.642, 8.993], [0.212, 6.776, 8.036], [3.054, 0.059, 7.812], [5.395, 10.026, 8.619], [10.931, 3.949, 8.694], [5.265, 6.737, 3.598], [9.669, 9.108, 6.902], [9.73, 11.061, 5.113], [1.257, 8.549, 1.236], [6.965, 2.321, 4.934], [1.9, 6.857, 10.311], [2.438, 4.068, 4.889], [1.535, 1.915, 9.137], [9.549, 4.054, 3.402], [0.76, 2.718, 6.502], [4.632, 0.97, 5.581], [7.912, 2.561, 9.928], [6.246, 7.563, 5.76], [8.005, 7.536, 9.775], [5.705, 6.761, 8.117], [6.732, 4.722, 2.722], [9.571, 8.507, 0.772], [5.324, 10.576, 1.271], [2.373, 4.403, 9.84], [2.18, 1.476, 3.369], [10.698, 2.308, 1.195], [10.238, 8.325, 4.031], [4.422, 9.516, 6.071], [4.765, 5.715, 10.834], [3.279, 2.913, 7.148], [4.206, 2.271, 1.419], [3.051, 6.919, 5.91], [9.665, 11.131, 0.428], [7.088, 4.852, 9.655], [5.774, 9.305, 3.633], [6.354, 4.315, 7.0], [10.246, 6.433, 10.068], [6.784, 0.416, 10.866], [7.82, 7.531, 3.638], [1.075, 10.944, 10.249], [9.146, 1.838, 7.462], [11.08, 9.016, 9.501], [5.519, 1.409, 7.964], [1.732, 5.054, 7.252], [8.813, 4.448, 0.518], [2.084, 2.571, 0.39], [8.0, 5.268, 5.043], [0.977, 10.376, 3.987], [2.74, 8.498, 8.232], [10.388, 1.623, 9.897], [11.21, 0.137, 7.569], [3.312, 10.365, 2.901], [1.065, 4.17, 2.641], [0.947, 8.791, 6.402], [5.574, 0.676, 3.27], [3.678, 4.736, 1.793], [4.746, 3.096, 3.926], [6.197, 3.43, 0.403], [5.515, 8.427, 10.549], [7.615, 2.171, 2.273], [0.282, 4.753, 0.096], [11.182, 6.2, 5.163]], "Si": [[1.884, 11.196, 2.924], [5.457, 1.821, 4.521], [4.916, 10.404, 2.846], [2.076, 3.697, 6.38], [7.585, 3.891, 10.9], [6.305, 7.83, 4.105]], "Ta": [[0.773, 5.352, 9.555], [10.901, 9.601, 5.123], [7.742, 3.511, 3.588], [5.294, 10.956, 6.891], [1.213, 6.765, 6.393], [6.19, 6.776, 10.035], [7.097, 5.981, 6.554], [3.354, 1.74, 8.635], [5.054, 10.357, 10.472], [2.734, 7.998, 0.285], [10.948, 2.175, 7.999], [10.749, 4.142, 1.702], [8.674, 0.672, 10.309], [0.737, 1.422, 0.012]]}}, "run_times": ["melt and quench on the learned potential PET-MAD-S 1.6 (with VASP's single points, to correct its pressure), 6 runs (96 to 103 atoms): 7,653 to 12,889 s each on 4 vCPUs (AMD EPYC).", "r²SCAN+rVV10 relaxation in VASP, 6 runs (96 to 103 atoms): 261 to 675 s each on 16 vCPUs (AMD EPYC, Intel Xeon).", "r²SCAN response to a field in VASP, 4 runs (96 to 103 atoms): 1,162 to 1,988 s each on 16 vCPUs (AMD EPYC, Intel Xeon).", "r²SCAN+rVV10 force constants in VASP, 4 runs (96 to 103 atoms): 448 to 1,617 s each on 16 vCPUs (AMD EPYC, Intel Xeon).", "r²SCAN+rVV10 elastic constants in VASP, 6 runs (96 to 103 atoms): 800 to 1,306 s each on 16 vCPUs (AMD EPYC, Intel Xeon).", "HSE06 levels in VASP, 4 runs (96 to 103 atoms): 211 to 285 s each on 16 vCPUs (AMD EPYC, Intel Xeon).", "r²SCAN optical spectrum in VASP, 4 runs (96 to 103 atoms): 433 to 867 s each on 16 vCPUs (AMD EPYC, Intel Xeon).", "r²SCAN response to a field in VASP (again, by damped steps, as the Born charges had missed their sum rule) (96 atoms): 1,661 s on 16 vCPUs (Intel Xeon)."]}